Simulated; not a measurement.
{"formula": "ScNiSi3", "space_group": "Cmmm", "property": "Seebeck coefficient against doping and temperature", "of": {"carriers": "electrons"}, "method": {"name": "Boltzmann equation at a constant relaxation time, on HSE06's bands with spin–orbit coupling, as our own script fitted them to its levels and r²SCAN's", "program": "The DFT code and BoltzTraP2 26.3.1", "known_error": "In our tests on five undoped semimetals at 300 K, it had the wrong sign in two, and missed the measured coefficients by 8 to 79 μV/K, while it gave another, Fe₂VAl, a false gap of about 1 eV. In later tests with the DFT code on ScAs and WSi₂, whose bands overlap by over 1 eV, it had the right signs, and missed their small coefficients by up to 7 μV/K. Our only test on a doped crystal whose bands overlap by over 0.1 eV in r²SCAN was Cu₃SbSe₄, which is really a semiconductor, and there it missed measured coefficients by up to 370 μV/K."}, "notes": ["Each mass is that of one parabolic band with as many electrons and the same conductivity or Seebeck coefficient. Those are of the electrons alone, and count the undoped crystal's own among them. The Seebeck mass is null where no such band was found.", "The values without an axis are for grains of all orientations side by side.", "While one sign of carrier conducts, the coefficient depends on how the relaxation time changes with energy, and not on its length. The second set of values has scattering in proportion to the density of states, which in doped crystals missed measurements by more, nearly always falling short, and sometimes had the wrong sign. Among undoped semimetals it had the measured sign in CoSi, NbP, NbAs, TaAs and ScAs, but on r²SCAN's bands not in Fe₂VAl.", "Doping only moves the Fermi level in the static crystal's bands, which is crude at 10²¹ per cm³. Phonon drag and polarons are left out, and whether the crystal can be so doped or so heated isn't calculated."], "caution": "Some of these results are doubtful; see the notes after them.", "values": {"seebeck_coefficient_microvolt_per_K": null}, "structure": {"cell": {"a": 3.835, "b": 20.594, "c": 3.82}, "sites": [["Sc", "4i", 0, 0.1695, 0], ["Ni", "4j", 0, 0.3877, 0.5], ["Si", "4i", 0, 0.4429, 0], ["Si", "4j", 0, 0.0573, 0.5], ["Si", "4j", 0, 0.2818, 0.5]], "relaxed_in": "r²SCAN", "starting_structure": "a calculated one from the Materials Project"}, "ground_state": {"method": "r²SCAN", "program": "dft", "energy_above_hull_meV_per_atom": 0, "magnetic_order": "none"}, "notes_on_the_results": {"notes": ["The interpolation misses further points by about 17 meV, which is more than our check allows. So the figures are only a guide, and aren't counted as this crystal's values.", "The bands are r²SCAN's, corrected by a fit to HSE06's own levels at 74 k-points. Near the edges the fit misses a point that is left out of it by about 17 meV, on average.", "The bands have an overlap of 3.18 eV, against an overlap of 2.39 eV in r²SCAN with spin–orbit coupling. A narrow gap or an overlap can change much with the method, and these results with it.", "Within 0.3 eV of their bottom, the conduction bands have minima at the zone-boundary point k = (0.5, 0.5, 0.5) (one valley). Here k is in the reciprocal axes of the conventional cell. Valleys with a barrier of under 15 meV between them count as one.", "BoltzTraP2 interpolated the bands from 833 k-points that symmetry leaves distinct, and misses further points in and around the overlap by about 17 meV.", "If the real crystal has a gap, even HSE06 may leave it too narrow or closed, since the structure was relaxed without one, which can move the bonds that set it.", "The undoped crystal's own electrons and holes change the coefficient by 10 μV/K or more up to 10²¹ per cm³ at 300 K, up to 10²¹ at 600 K and up to 10²¹ at 900 K, and the second set's often at heavier doping and lower temperature too. Those values, of which some even have their sign reversed, hang on the overlap, and on giving electrons and holes the same relaxation time.", "The undoped values hang on the overlap, and the coefficient above all on the assumption that electrons and holes have the same relaxation time. At 600 and 900 K the two sets disagree even in its sign, so the bands alone don't settle it.", "No doping that was calculated gives the coefficient the carriers' own sign, so they have no power factor."]}, "run_times": {"this_property": ["r²SCAN+SOC single point with band energies, 11 runs (10 atoms, 324 k-points): from 16 s (bands at 17 k-points) to 33 s (bands at 132 k-points) on 16 vCPUs (AMD EPYC), summing to 4.9 min.", "Gaussian-process model of a hybrid's correction to the bands, 4 runs: 1 to 2 s each on 4 vCPUs (Intel Xeon), summing to 5 s.", "HSE06+SOC single point with band energies, 3 runs (10 atoms, 30 k-points, light settings): from 8.2 min (bands at 19 k-points) to 13 min (bands at 24 k-points) on 16 vCPUs (AMD EPYC), summing to 29 min.", "BoltzTraP2, band interpolation and Boltzmann transport (10 atoms, 20 bands, 833 irreducible k-points): 32 s on 4 vCPUs (Intel Xeon).", "BoltzTraP2, band interpolation and search for valleys (10 atoms, 20 bands, 833 irreducible k-points): 21 s on 4 vCPUs (Intel Xeon).", "Together these used 9.2 vCPU-hours."]}}